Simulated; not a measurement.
{"property": "capture of carriers at a defect's level", "host": "monoclinic HfO₂", "formula": "HfO2", "space_group": "P2_1/c", "defect": "S on a site of O next to Y on a site of Hf", "symbol": "S_O–Y_Hf", "level": "(+3/+2)", "lies_on": "site 2 of O's 2 kinds (3 Hf at a mean 2.08 Å in the crystal)", "method": "Every value is calculated by DFT, and not measured, in our plane-wave PAW DFT code. Each is under its method's name: the screened hybrid HSE06; DD-r²SCAN, which is r²SCAN with a share of 1/ε∞ = 0.22 of unscreened exact exchange; the middle-range hybrid HISS; or plain r²SCAN, whose gap is too narrow. The cell has 144 sites, on r²SCAN's lattice, with one mean-value k-point and smooth cutoffs centred on 510 eV (HSE06 and HISS) and 540 eV (DD-r²SCAN and r²SCAN). Each charge's start came from a search of many sites, shapes and spins in r²SCAN and HSE06, on an earlier build. HSE06 relaxed those starts. To find two states that a downhill path joins, one charge's structure is then given the other charge and relaxed. Each method relaxed both states at those spins, and followed each along the line through the minima, with closed shells kept unpolarised. Lower electronic states were searched for at both minima's structures, and not at the other points. The points take a looser SCF tolerance than the default, which moved a test's energy by under 0.2 meV. Where the carrier leaves its orbital on the defect, the difference of the two curves is extended as a straight line. Levels have Kumagai and Oba's correction (Phys. Rev. B 89, 195205), and count from that method's own band edges. The ions beyond the cell are added, as a second vibration that a point charge displaces, to the relaxation energies, Huang–Rhys factors, light, barriers and cross-sections. Cross-sections follow Alkauskas, Yan and Van de Walle (Phys. Rev. B 90, 075202), on each method's anharmonic curves. All take HSE06's electron–phonon coupling with the bands within 26 meV of the edge, uncorrected for the cell's charge, and a point charge's Sommerfeld factor at HSE06's harmonic mean mass. That analysis is by our own code. There is no spin–orbit coupling, dispersion term, vibrational entropy or narrowing of the gap by vibrations.", "lab_check": {"result": "This kind missed most of the marks that were set before it was compared with measurements. Only its levels passed. The figures are HSE06's, mostly for Si, Ge and GaN, and no gate oxide or silicon nitride was checked.", "levels": "Passed in HSE06 and DD-r²SCAN, and missed in the other two. 55 of 57 were found, and missed by 0.13 eV on average (10% of the gap), and by up to 0.67. DD-r²SCAN's missed by 0.13, HISS's by 0.18 and r²SCAN's by 0.28. Differences within a host missed by 0.14 eV, which is 90% of their mean size, though those over 0.2 eV had the right sign in 93% of pairs. The only three in oxides (Ga₂O₃ and ZnO) were all about 0.4 eV too shallow (34 to 71% of their depth). HSE06's gaps of GaN and AlN are 8% too narrow, and the other hybrids' 5 to 16% too wide. Oxides' gaps may be further off.", "relaxation_energies": "Missed. 20 were too large by 0.17 eV on average (53% of the measured mean), as an offset and not a factor, and the other hybrids' were larger still. In GaN about 0.07 eV of that comes from how the measured ones are defined. Changes within a host were good to 28%, and those over 0.1 eV had the right sign in 96% of pairs. Ten phonon energies were 37% too low, largely as they leave out the ions beyond the cell.", "light": "Missed. All 16 energies were too low, by 0.45 eV on average (17%; DD-r²SCAN's missed by 12% and HISS's by 11%) and by up to 1.3 in ZnO, though changes over 0.2 eV within a host all had the right sign. Ten widths in GaN were within 11% on average, but their order was unreliable.", "cross_sections": "Missed badly. 30 of 44 got a value. The 16 that release under three times their relaxation energy were off by a median factor of 10, and by up to 10⁵. The other 14 were off by a median factor of about 6,000, and by up to 10¹⁰ or more, nearly all too low, as were all 7 at attractive centres.", "barriers": "Missed. The cross-sections' own had a value for only 11, which missed by 0.02 eV on average, or as much as their size. Of the 16 classical barriers on the curves, 8 were under 0.1 eV, and the rest were 0.12 to 2.3 eV. So a high barrier or a small cross-section here doesn't show that the real capture is slow."}, "known_error": "A random sample, of 69 levels of 25 defects, was repeated in HSE06 in a cell about twice as large, at one k-point. In gaps over 2 eV the levels moved by 0.3% of the gap on average, the relaxation energies by 1.5% of their mean and the barriers by 5% of theirs. In narrower gaps those were 1.3%, 7% and 27%, the last mostly in a few cases. Cross-sections typically moved under twofold, but at worst by over 10⁵ (in Ge). By the later, fuller set of those repeats, about one in nine distances between the minima, and one in seven Huang–Rhys factors, moved by 10% or more. Searching 26 crossings in all coordinates changed their barriers by about 20% of their mean, and lowered 5 by over 0.1 eV. In a small cell, VASP's HSE06 repeated 172 sums of the two relaxation energies to 0.3% of their mean in the wider gaps, and to 0.5% in the narrower. In one more it ended in another electronic state, and was 55% higher. A barrier that rests on an extended curve is rough. Searching 61 defects again, with three times the random moves, found a lower state at 7 of their 183 stable charges (4%).", "definitions": "Q is the mass-weighted distance along the straight line from the higher charge's minimum (x = 0) to the lower's (x = 1). A charge's relaxation energy is its energy at the other's structure above its own minimum. Its phonon energy is from the cell's curvature along Q about that minimum, and its Huang–Rhys factor counts the phonons in its relaxation. A barrier on the curves is the least classical energy at which the two states meet, with the carrier at its band's edge. Tunnelling or a crossing off the line can make a real activation energy far lower, and a repulsive centre's field adds to it. Marcus's is (released − λ)²/4λ, for the mean relaxation energy λ, where the two are within twofold. A capture is inverted if it releases more than the final charge's relaxation energy. Light's energies are vertical ones, between the level and that band's edge. They're given where they lie in the gap and both charges keep the carrier on the defect, and don't show that it glows. A width is at half height, for a Gaussian. It takes one vibration along the line for all those in the cell, and so is narrower than they would give wherever soft and stiff ones both take part. A cross-section is for direct capture by many phonons alone, into one final structure, and is the coefficient over √(3kT/m), with the density-of-states mass. It leaves out capture through excited or hydrogen-like states, other vibrations, Auger capture and light, so a real one can be far larger. The carrier is taken to be in its band, though many oxides trap holes by themselves. A host's atom between the sites, with an empty site beside it, has sometimes just swung aside by about 1 Å, with its bonds whole. A small v is a vacancy.", "notes_with_values_in_HSE06_unless_they_name_another_method": ["In this host HSE06 traps a hole with no defect, about 0.11 eV from its band's edge. So a defect binds one only by as much as its level is deeper than that.", "Some of these results are doubtful; see the notes after them."], "band_gap_eV": {"HSE06": 5.72, "DD-r²SCAN": 6.58, "HISS": 6.58, "r²SCAN": 4.59}, "level_above_valence_band_eV": {"HSE06": 1.98, "DD-r²SCAN": 2.34, "HISS": 2.61, "r²SCAN": 1.03}, "distance_between_the_minima_u½Å": {"HSE06": 4.4, "DD-r²SCAN": 4.28, "HISS": 4.3, "r²SCAN": 4.53}, "longest_move_of_an_atom_Å": {"HSE06": 0.46, "DD-r²SCAN": 0.45, "HISS": 0.44, "r²SCAN": 0.47}, "part_of_each_relaxation_energy_from_ions_beyond_the_cell_eV": 0.28, "states": [{"charge": 3, "net_spin_μB": 0, "structure_in_HSE06": "One Y lies on a 7-fold site of Hf, with 6 O at 2.11 to 2.52 Å and 1 S at 2.70 Å. One S lies between the sites, with 2 O at 1.58 to 1.59 Å, 2 Hf at 2.48 to 2.95 Å and 1 Y at 2.70 Å. A 3-fold site of O is empty, 2.30 Å from the Y and 1.18 Å from the S. Those two atoms are 2.70 Å apart.", "relaxation_energy_eV": {"HSE06": 2.1, "DD-r²SCAN": 2.19, "HISS": 2.44, "r²SCAN": 1.67}, "phonon_energy_meV": {"HSE06": 37, "DD-r²SCAN": 39, "HISS": 40, "r²SCAN": 36}, "Huang_Rhys_factor": {"HSE06": 52.0, "DD-r²SCAN": 53.0, "HISS": 58.0, "r²SCAN": 42.0}}, {"charge": 2, "net_spin_μB": 1, "structure_in_HSE06": "One Y lies on a 7-fold site of Hf, with 6 O at 2.13 to 2.36 Å and 1 S at 2.73 Å. One S lies between the sites, with 2 O at 1.69 to 1.96 Å, 2 Hf at 2.49 to 2.60 Å and 1 Y at 2.73 Å. A 3-fold site of O is empty, 2.25 Å from the Y and 1.53 Å from the S. Those two atoms are 2.73 Å apart.", "relaxation_energy_eV": {"HSE06": 2.55, "DD-r²SCAN": 2.66, "HISS": 2.71, "r²SCAN": 2.49}, "phonon_energy_meV": {"HSE06": 32, "DD-r²SCAN": 33, "HISS": 34, "r²SCAN": 29}, "Huang_Rhys_factor": {"HSE06": 75.0, "DD-r²SCAN": 75.0, "HISS": 75.0, "r²SCAN": 79.0}}], "electron_capture": {"reaction": "S_O–Y_Hf(+3) + e⁻ → S_O–Y_Hf(+2)", "centre": "attractive", "energy_released_eV": {"HSE06": 3.74, "DD-r²SCAN": 4.24, "HISS": 3.96, "r²SCAN": 3.55}, "barrier_rests_on_an_extended_curve_in": "HSE06, DD-r²SCAN and r²SCAN", "barrier_on_the_curves_eV": {"HSE06": "0.1 to 0.6, by where the extension begins", "DD-r²SCAN": "0.3 to 1.1, by where the extension begins", "HISS": "not found, as the level stops moving", "r²SCAN": "0.1 to 0.2, by where the extension begins"}, "Marcus's_barrier_eV": {"HSE06": 0.22, "DD-r²SCAN": 0.34, "HISS": 0.19, "r²SCAN": 0.26}, "emitted_light_eV": {"HSE06": 1.19, "DD-r²SCAN": 1.58, "HISS": 1.25, "r²SCAN": 1.06}, "absorbed_light_that_frees_the_carrier_eV": {"DD-r²SCAN": 6.43, "HISS": 6.41}, "no_cross_section": "The curves give none."}, "hole_capture": {"reaction": "S_O–Y_Hf(+2) + h⁺ → S_O–Y_Hf(+3)", "centre": "repulsive", "energy_released_eV": {"HSE06": 1.98, "DD-r²SCAN": 2.34, "HISS": 2.61, "r²SCAN": 1.03}, "barrier_on_the_curves_eV": {"HSE06": 0.0, "DD-r²SCAN": 0.01, "HISS": 0.01}, "Marcus's_barrier_eV": {"HSE06": 0.01, "DD-r²SCAN": 0.0, "HISS": 0.0, "r²SCAN": 0.13}, "emitted_light_eV": {"DD-r²SCAN": 0.15, "HISS": 0.17}, "absorbed_light_that_frees_the_carrier_eV": {"HSE06": 4.53, "DD-r²SCAN": 5.0, "HISS": 5.33, "r²SCAN": 3.52}, "no_cross_section": "No usable electron–phonon coupling was obtained."}, "agreement_between_methods": {"the_level_lies": {"in the gap's lower half": "HSE06, DD-r²SCAN, HISS and r²SCAN"}, "the_electron's_capture_is": {"inverted": "HSE06, DD-r²SCAN, HISS and r²SCAN"}, "the_hole's_capture_is": {"not inverted": "HSE06 and r²SCAN", "inverted": "DD-r²SCAN and HISS"}, "range_of_λ_among_the_hybrids_as_percent_of_its_mean": 10}, "atoms_in_HSE06": {"orbital_that_takes_the_carrier": "By Löwdin's projections at x = 0.5 and one k-point, which can make like atoms differ, it has 40% on S1 (mostly p), 21% on O2 (mostly p) and 14% on O1 (mostly p), and 1% on the half of the atoms that is furthest from the defect.", "bonds_and_near_distances_that_change_most_Å_from_+3_to_+2": ["Hf1–S1 3.070 → 3.461", "O2–S1 1.591 → 1.960", "Hf3–S1 2.946 → 2.597", "Hf5–S1 3.597 → 3.340", "Hf4–O1 2.424 → 2.180", "Hf4–S1 3.636 → 3.420"], "columns": "atom | place at x = 0, in Å from the defect's middle | move to x = 1, in Å | moments at x = 0 and 1, in μB | Bader charges likewise", "nearest_atoms": ["Y1 | -0.82 -1.40 0.14 | 0.05 0.04 -0.01 | 0.00 0.04 | 2.23 2.23", "S1 | 0.33 1.03 0.41 | 0.06 -0.01 0.41 | 0.00 0.40 | 1.16 0.29", "O1 | 0.38 0.14 1.72 | -0.08 -0.40 0.20 | 0.00 0.13 | -1.33 -1.25", "O2 | 0.84 2.53 0.58 | 0.15 0.31 -0.15 | 0.00 0.23 | -1.32 -1.18", "O3 | -1.46 -2.76 -1.34 | 0.02 0.01 -0.01 | 0.00 0.00 | -1.40 -1.41", "O4 | 1.17 -2.12 0.47 | 0.04 -0.04 -0.04 | 0.00 0.00 | -1.38 -1.38", "O5 | -1.86 -2.78 1.40 | 0.02 0.01 -0.01 | 0.00 0.00 | -1.40 -1.40", "O6 | -1.67 -0.07 -1.51 | 0.01 0.01 0.02 | 0.00 0.01 | -1.42 -1.42", "O7 | -2.25 -0.02 1.28 | -0.04 0.02 -0.03 | 0.00 0.00 | -1.42 -1.41", "Hf1 | -0.30 1.09 -2.59 | 0.00 0.01 0.02 | 0.00 0.01 | 2.75 2.74", "Hf2 | 2.65 1.43 -0.36 | -0.09 0.02 0.05 | 0.00 0.02 | 2.66 2.68", "O8 | 1.47 2.06 -1.98 | 0.01 -0.05 -0.05 | 0.00 0.00 | -1.37 -1.38", "O9 | 0.92 -0.45 -3.08 | -0.03 -0.04 0.02 | 0.00 0.00 | -1.37 -1.38", "O10 | -1.78 2.55 1.39 | -0.06 0.04 0.00 | 0.00 0.00 | -1.40 -1.40", "Hf3 | -1.25 1.11 2.90 | 0.01 0.00 -0.06 | 0.00 0.01 | 2.76 2.74", "O11 | 0.50 2.26 3.18 | 0.04 -0.07 -0.07 | 0.00 0.05 | -1.35 -1.33", "Hf4 | 1.95 -1.61 2.32 | -0.01 -0.03 0.00 | 0.00 0.01 | 2.76 2.76", "Hf5 | 1.79 3.63 2.43 | 0.00 0.00 -0.06 | 0.00 0.01 | 2.78 2.78"]}, "curves_in_HSE06": {"columns": "x | Q in u½Å | the cell's energy in eV above its own minimum, of S_O–Y_Hf(+3) | of S_O–Y_Hf(+2). Brackets mark a point that the curve leaves out, as one charge's electrons are changing their state there or before it, and a dash one that wasn't obtained.", "points": ["-0.80 | -3.50 | 2.634 | –", "-0.60 | -2.66 | 1.423 | –", "-0.41 | -1.81 | 0.620 | (3.418)", "-0.23 | -0.99 | 0.177 | (2.973)", "0.00 | 0.00 | 0.000 | (2.262)", "0.25 | 1.10 | 0.182 | 1.402", "0.50 | 2.20 | 0.642 | 0.639", "0.75 | 3.30 | 1.231 | 0.155", "1.00 | 4.40 | 1.818 | 0.000", "1.23 | 5.44 | 2.351 | 0.121", "1.53 | 6.73 | (3.082) | 0.575", "1.84 | 8.10 | (4.072) | 1.428", "2.12 | 9.36 | (5.265) | 2.622"]}, "host_crystal": {"primitive_cell_Å": ["5.1136 0.0000 -0.0068", "0.0000 5.1816 0.0000", "-0.8647 0.0000 5.2237"], "supercell_matrix": [[-1, 2, -1], [1, 2, 1], [2, -1, -1]], "nearest_image_Å": 12.4, "means_over_directions_in_r²SCAN": {"optical_permittivity": 4.55, "static_permittivity": 17.6, "mean_longitudinal_optical_phonon_meV": 83}, "masses_of_one_band_and_valley_in_HSE06": {"electron": {"density_of_states": 1.6, "harmonic_mean": 1.3}, "hole": {"density_of_states": 3.1, "harmonic_mean": 2.7}}}, "notes_on_the_results": {"notes_with_values_in_HSE06_unless_they_name_another_method": ["This S_O–Y_Hf(+3) lies 0.19 eV above the lowest that was found at that charge, and so is metastable. The level between the two charges' lowest states is at 2.17 eV from the valence band's edge.", "In S_O–Y_Hf(+3), S has left its site.", "In S_O–Y_Hf(+2), S has left its site.", "S_O–Y_Hf(+2) is never the lowest charge (a negative U), by at least 0.47 eV: +3 and +1 are equal at 1.70 eV from the valence band's edge.", "In HSE06, DD-r²SCAN and r²SCAN the range of the electron's barrier includes an extension from a point at which two orbitals seem to mix, which tends to be too high.", "In HSE06, DD-r²SCAN, HISS and r²SCAN the curves leave out one or more points at or between the minima, from where the energy or slope breaks from their trend, so barriers beyond that are less sure.", "In HISS the level stops moving along the line before it reaches the conduction band. An excited state, which an extended curve may follow, or other motions could still take it there, so this doesn't show that electrons are captured slowly."]}, "run_times": ["HSE06 relaxation and search for lower electronic states in our DFT code, 4 runs (144 atoms): 31 to 49 s each on one H100.", "HSE06 in our DFT code: both charges' relaxations, the points of both curves, and the searches for lower electronic states (144 atoms): 241 s on one H100.", "HSE06 relaxation of the perfect supercell, and band edges in the primitive cell, in our DFT code (144 atoms): 19 s on one H200.", "HSE06 electron–phonon couplings with the band edges in our DFT code (144 atoms): 161 s on one H100.", "DD-r²SCAN in our DFT code: both charges' relaxations, the points of both curves, and the searches for lower electronic states (144 atoms): 372 s on one H100.", "DD-r²SCAN relaxation of the perfect supercell, and band edges in the primitive cell, in our DFT code (144 atoms): 17 s on one H200.", "HISS in our DFT code: both charges' relaxations, the points of both curves, and the searches for lower electronic states (144 atoms): 359 s on one H100.", "HISS relaxation of the perfect supercell, and band edges in the primitive cell, in our DFT code (144 atoms): 49 s on one H200.", "r²SCAN in our DFT code: both charges' relaxations, the points of both curves, and the searches for lower electronic states (144 atoms): 1,557 s on 32 vCPUs (AMD EPYC 9755).", "r²SCAN relaxation of the perfect supercell, and band edges in the primitive cell, in our DFT code (144 atoms): 20 s on 32 vCPUs (AMD EPYC)."]}